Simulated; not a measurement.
{"formula": "CsCaMnCl6", "space_group": "C2", "property": "refractive index and optical absorption", "method": {"name": "r²SCAN+U+rVV10 by independent particles, moved to HSE06's gap, without excitons, local fields, phonons or spin–orbit coupling", "program": "dft", "known_error": "We have no test on magnets, and in our tests on 54 other crystals with direct gaps over 1.2 eV, it missed the refractive index measured below the gap by 3% on average."}, "notes": ["The onsets share the error of HSE06's gap. In our tests on 44 magnetic insulators of 3d metals, HSE06 missed the measured gap, mostly an edge of absorption, by 0.7 eV on average, and was usually too wide.", "Coordinates of k are in the reciprocal axes of the conventional cell.", "The remaining notes are on the crystal's structure and ground state.", "In our tests on five chlorides and bromides, the gap in r²SCAN with a U was up to 1.5 eV too narrow.", "r²SCAN+U+rVV10 can choose the wrong magnetic order, or give one to a crystal that really has none."], "caution": "Some of these results are doubtful; see the notes after them.", "values": {"refractive_index_at_long_wavelengths": 1.71, "electronic_permittivity": 2.91, "refractive_index_at_589_nm": 1.72, "refractive_index_at_589_nm_by_polarisation": {"at 39° from a": 1.57, "at 42° from c": 1.78, "along b": 1.8}, "birefringence_at_long_wavelengths": 0.145, "birefringence_at_589_nm": 0.233, "abbe_number": null, "onset_of_direct_absorption_at_1_per_μm_eV": 2.02, "onset_above_band_gap_eV": 0.05, "onset_of_direct_absorption_at_10_per_μm_eV": 2.7, "direct_absorption_at_589_nm_per_μm": 2.3, "efficiency_of_an_ideal_solar_cell_0.5_μm_thick_by_direct_absorption_percent": 10.8}, "structure": {"cell": {"a": 6.959, "b": 11.014, "c": 7.641, "beta": 93.46}, "sites": [["Cs", "2a", 0, 0, 0], ["Ca", "2b", 0, 0.6735, 0.5], ["Mn", "2b", 0, 0.3213, 0.5], ["Cl", "4c", 0.1437, 0.4709, 0.6747], ["Cl", "4c", 0.165, 0.176, 0.6712], ["Cl", "4c", 0.2207, 0.8103, 0.7154]], "relaxed_in": "r²SCAN+U+rVV10 (U = 1.7 eV on Mn)", "starting_structure": "a calculated one from the Alexandria database"}, "ground_state": {"method": "r²SCAN+U+rVV10", "program": "dft", "energy_above_hull_meV_per_atom": 71, "magnetic_order": "ferromagnetic", "kind_of_order_is_decided_in_this_method": false}, "notes_on_the_results": {"notes": ["Every transition is moved up by 1.11 eV, which makes the least direct gap 2.00 eV, as in HSE06. The band gap in HSE06 is 1.97 eV, and without phonons nothing is absorbed between the two.", "The transition across r²SCAN+U+rVV10's least direct gap, at a point near k = (0, 0.63, 0.5), is forbidden or nearly so: its Kane energy 2|p|²/m is under 0.01 eV. The first transition at that point whose mean Kane energy is 1 eV or more lies 2.76 eV higher.", "The polarisations' onsets lie close together: their spread, from where one reaches 1 per μm to where all do, is 0.03 eV.", "Up to 9 eV, the mean ε₂, smoothed by 0.1 eV, has 6 peaks, of which the lowest in energy and the most prominent are 1.1 at 2.8 eV, 2.7 at 5.0 eV, 1.9 at 6.2 eV and 1.7 at 7.9 eV.", "Light of 589 nm lies above the direct gap, so the index there is the real part of a complex one, which we haven't tested and which can change fast with the wavelength. The mean index rises by 0.1263 from 656 to 486 nm, for an Abbe number of 5.7, which doesn't count, since the crystal absorbs at or near those wavelengths.", "Sunlight (AM1.5G) offers 15.3 mA/cm² above the band gap of 1.97 eV, of which a film 500 nm thick on a mirror, with no reflection at its front, absorbs 7.1. With only the radiative loss of a perfect absorber with that gap, a film's efficiency would be 10.8%. That is as uncertain as the absorption near the edge.", "The shift exceeds the gap that it corrects, so the strength of the absorption near the edge is uncertain. Where that absorption is strong, the index is uncertain too, even at long wavelengths. In a magnet one shift for all transitions is crude, and those within an ion's own shell, which colour many such crystals, are missing.", "The remaining notes are on the crystal's structure and ground state.", "The magnetic order is undecided, since the lowest states are too close to rank with confidence.", "The gap depends on the order: in r²SCAN+U+rVV10 and on the same k-points, another state, with opposed spins and no net moment, has a gap that is 0.06 eV wider."]}, "run_times": {"this_property": ["HSE06 single point with band energies (9 atoms, 24 k-points, bands at 4 k-points, spin-polarised): 45 s on 16 vCPUs (Intel Xeon).", "r²SCAN+U+rVV10 single point with independent-particle optics (9 atoms, 196 k-points, 101 bands, k·p interpolation between the k-points, spin-polarised): 1.7 min on 16 vCPUs (Intel Xeon).", "r²SCAN+U+rVV10 single point with independent-particle optics (9 atoms, 196 k-points, 1 k-point for the optics, 26 empty bands, spin-polarised): 1.9 min on 16 vCPUs (Intel Xeon).", "Together these used 70 vCPU-minutes."]}}